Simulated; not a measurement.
{"formula": "Rb2TiI4Cl2", "space_group": "C2/m", "property": "band gap", "method": {"name": "HSE06, without phonons or spin–orbit coupling, but for the values that name the coupling", "program": "dft", "known_error": "We have no test on such crystals, and in our tests on other compounds of early transition metals HSE06 was usually wider than the measured gap, mostly an edge of absorption, by 0.4 to 1.0 eV."}, "notes": ["HSE06's band edges were sought on its k-mesh, at points where the ground state's bands lie at or near their edges, and where its own levels pointed to a narrower gap. So a place that symmetry doesn't fix is usually taken from those bands, and is only rough.", "The change that spin–orbit coupling makes to the gap is from HSE06 made self-consistent with it.", "Coordinates of k are in the reciprocal axes of the conventional cell."], "values": {"band_gap_eV": 1.91, "gap_type": "indirect", "valence_top_at": "near k = (0.1, 0, −0.41)", "conduction_bottom_at": "zone-boundary point k = (1, 0, −0.5)", "least_direct_gap_eV": 1.97, "least_direct_gap_at": "near k = (0.1, 0, −0.41)", "band_gap_with_spin_orbit_eV": 1.79, "gap_type_with_spin_orbit": "indirect, but nearly direct", "least_direct_gap_with_spin_orbit_eV": 1.82}, "structure": {"cell": {"a": 12.638, "b": 7.92, "c": 6.361, "beta": 98.15}, "sites": [["Rb", "4i", 0.3425, 0, 0.7012], ["Ti", "2a", 0, 0, 0], ["I", "8j", 0.1019, 0.2482, 0.7942], ["Cl", "4i", 0.1412, 0, 0.2736]], "relaxed_in": "r²SCAN+rVV10", "starting_structure": "a calculated one from the Alexandria database"}, "ground_state": {"method": "r²SCAN+rVV10", "program": "dft", "energy_above_hull_meV_per_atom": 26, "band_gap_eV": 1.15, "band_gap_with_spin_orbit_eV": 1.07, "magnetic_order": "none"}, "run_times": {"this_property": ["HSE06 single point with band energies, 2 runs (9 atoms): 15 s (18 k-points, bands at 2 k-points) and 35 s (50 k-points, bands at 5 k-points) on 16 vCPUs (Intel Xeon).", "HSE06+SOC single point with band energies (9 atoms, 18 k-points, bands at 2 k-points): 2.1 min on 16 vCPUs (Intel Xeon).", "Together these used 47 vCPU-minutes."]}}